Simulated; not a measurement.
{"formula": "SrZnGe2O6", "space_group": "C2/c", "property": "elastic stiffness", "method": {"name": "r²SCAN, from the stresses under small strains with the atoms relaxed, at 0 K", "program": "dft", "known_error": "In our tests of r²SCAN on semiconductors and insulators without moments, the bulk modulus was typically 6% from the measured one (167 crystals), and the shear modulus 4%, mostly too high (57)."}, "notes": ["The remaining notes are on the crystal's structure and ground state.", "The gap in r²SCAN is typically 20 to 30% too narrow, by our tests."], "caution": "Some of these results are doubtful; see the notes after them.", "structure": {"cell": {"a": 10.23, "b": 10.454, "c": 5.773, "beta": 110.64}, "sites": [["Sr", "4e", 0, 0.1131, 0.25], ["Zn", "4e", 0, 0.7703, 0.25], ["Ge", "8f", 0.1912, 0.4209, 0.1859], ["O", "8f", 0.1077, 0.278, 0.077], ["O", "8f", 0.1265, 0.0899, 0.697], ["O", "8f", 0.1441, 0.4628, 0.4464]], "relaxed_in": "r²SCAN", "starting_structure": "a calculated one from the Alexandria database"}, "values": {"bulk_modulus_GPa": null, "shear_modulus_GPa": null, "young_modulus_GPa": null, "poisson_ratio": null, "elastically_stable": null, "elastic_constants_GPa": null, "density_g_per_cm3": 4.53}, "ground_state": {"method": "r²SCAN", "program": "dft", "energy_above_hull_meV_per_atom": 67, "magnetic_order": "none"}, "notes_on_the_results": {"notes": ["A strain of about 1% moves atoms by up to 0.29 Å, too far for the stresses to be taken as linear in it, so there are no reliable elastic constants. The crystal is very soft along that motion, or unstable. Atoms of the site Sr move furthest, one of them roughly along a, under the strain ε₂ = −1%, ε₄ = +1.5% (x along a and y in the plane of a and b).", "A linear fit to the stresses all the same gives, in GPa, C₁₁ = 74.2, C₁₂ = 58.2, C₁₃ = 35.2, C₂₂ = 105, C₂₃ = 68.4, C₃₃ = 201, C₄₄ = −20.1, C₅₅ = 30.4, C₆₆ = −16.8, C₁₅ = 7.5, C₂₅ = 6.0, C₃₅ = 19.4, C₄₆ = 69.4 (atoms relaxed under strains of about 1%, x along a and y in the plane of a and b). By those the crystal would be mechanically unstable, but such a fit can't show that it is. These numbers may be far off, and don't count as results."]}, "run_times": {"this_property": ["r²SCAN relaxation in a fixed cell for the elastic constants, 8 runs (20 atoms, 75 k-points): from 15 s (5 steps) to 40 s (8 steps) on 16 vCPUs (AMD EPYC), summing to 3.4 min."]}}